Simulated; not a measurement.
{"formula": "ZrNb2C2", "space_group": "Immm", "property": "phonon spectrum", "method": {"name": "harmonic phonons by finite displacements in r²SCAN", "program": "The DFT code for the forces and phonopy 4.13 for the interpolation, with our own scripts for the force constants and sums", "known_error": "In our tests on crystals that r²SCAN makes metals without moments, the entropy at 298 K was typically 2% from the measured one and at worst 13% too low (13 crystals), the highest optical frequency at Γ, without any longitudinal shift, typically 4% and at worst 14% (14), and the zone's boundary wasn't tested."}, "notes": ["The force constants are from frozen waves at 12 distinct wavevectors, on a superlattice that is at least 10 Å across.", "The electrons are smeared by 0.15 eV, which weakens any anomaly that comes from the Fermi surface.", "The sums over the modes are given whether or not the crystal survives to each temperature, and leave out anharmonicity, thermal expansion and the electrons' part.", "The k-points can move a metal's low modes far: in our tests a denser mesh raised one by half in one metal, and made a large imaginary one real in another.", "An instability that the Fermi surface causes between the calculated wavevectors could be missed, as could a weak one to a uniform strain.", "The Debye temperature is that of a Debye spectrum with the same mean frequency, and can lie far from the usual one, which rests on the sound waves.", "The dispersion's lines are in the reciprocal axes of the conventional cell, and run from Γ up to the wave that doubles the primitive cell. A point with * is interpolated, which is least sure for the lowest branches, and can make a real mode imaginary.", "Wavevectors q are in the reciprocal axes of the conventional cell."], "values": {"has_imaginary_modes": false, "highest_frequency_cm-1": 663, "optical_frequencies_at_gamma_cm-1": [166, 190, 216, 234, 245, 267, 568, 592, 599, 600, 607, 613], "frequencies_at_zone_boundary_cm-1": {"q = (0, 1/2, 1/2)": [72, 150, 152, 169, 190, 198, 213, 257, 289, 563, 585, 599, 605, 656, 661], "q = (0, 0, 1)": [92, 121, 130, 159, 170, 209, 230, 245, 259, 562, 583, 597, 600, 602, 611], "q = (1/2, 1/2, 0)": [110, 195, 196, 199, 211, 236, 244, 275, 286, 563, 568, 597, 607, 660, 661], "q = (1/2, 0, 1/2)": [148, 180, 196, 206, 218, 221, 250, 252, 254, 566, 579, 588, 593, 609, 616]}, "dispersion_cm-1": {"(ζ, 0, 0)": {"ζ = 0": [0, 0, 0, 166, 190, 216, 234, 245, 267, 568, 592, 599, 600, 607, 613], "ζ = 1/4*": [108, 111, 166, 167, 214, 231, 233, 246, 261, 567, 579, 592, 594, 598, 614], "ζ = 1/2": [149, 185, 192, 206, 219, 224, 244, 252, 256, 567, 579, 587, 596, 609, 617], "ζ = 3/4*": [138, 140, 142, 166, 205, 218, 239, 242, 258, 566, 566, 586, 587, 598, 617], "ζ = 1": [92, 121, 130, 159, 170, 209, 230, 245, 259, 562, 583, 597, 600, 602, 611]}, "(0, ζ, 0)": {"ζ = 0": [0, 0, 0, 166, 190, 216, 234, 245, 267, 568, 592, 599, 600, 607, 613], "ζ = 1/4*": [75, 88, 102, 176, 189, 222, 224, 238, 284, 564, 596, 599, 604, 628, 629], "ζ = 1/2": [84, 142, 150, 170, 190, 194, 212, 257, 286, 558, 586, 603, 603, 653, 661], "ζ = 3/4*": [101, 148, 163, 172, 175, 192, 218, 261, 264, 558, 581, 602, 609, 624, 628], "ζ = 1": [92, 121, 130, 159, 170, 209, 230, 245, 259, 562, 583, 597, 600, 602, 611]}, "(0, 0, ζ)": {"ζ = 0": [0, 0, 0, 166, 190, 216, 234, 245, 267, 568, 592, 599, 600, 607, 613], "ζ = 1/4*": [29, 39, 55, 163, 187, 220, 233, 245, 264, 568, 591, 598, 601, 609, 612], "ζ = 1/2": [56, 75, 106, 152, 180, 223, 231, 245, 259, 566, 588, 597, 602, 608, 612], "ζ = 3/4*": [80, 106, 139, 149, 168, 217, 230, 245, 259, 563, 584, 597, 600, 604, 612], "ζ = 1": [92, 121, 130, 159, 170, 209, 230, 245, 259, 562, 583, 597, 600, 602, 611]}}, "density_of_states": {"bin_width_cm-1": 40, "percent_of_modes": [0, 1, 5, 7, 14, 17, 14, 1, 0, 0, 0, 0, 0, 1, 21, 13, 5]}, "mean_frequency_cm-1": 359, "mean_frequency_by_element_cm-1": {"Zr": 187, "Nb": 219, "C": 585}, "debye_temperature_of_the_mean_frequency_K": 689, "widest_gap_cm-1": 268, "branch_groups": [{"branches": 9, "range_cm-1": [0, 289], "kinetic_energy_percent": {"Nb": 65, "Zr": 33}}, {"branches": 6, "range_cm-1": [557, 663], "kinetic_energy_percent": {"C": 96}}], "zero_point_energy_meV_per_atom": 66.8, "vibrational_free_energy_meV_per_atom": {"50 K": 67, "100 K": 65, "200 K": 57, "298 K": 41, "600 K": -44, "1000 K": -213}, "vibrational_entropy_J_per_K_mol_atoms": {"50 K": 0.8, "100 K": 4.3, "200 K": 12.3, "298 K": 19.1, "600 K": 34.1, "1000 K": 46.2}, "isochoric_heat_capacity_J_per_K_mol_atoms": {"50 K": 2.4, "100 K": 8.1, "200 K": 15.1, "298 K": 19.0, "600 K": 23.1, "1000 K": 24.2}, "isochoric_specific_heat_at_298_K_J_per_g_K": 0.316, "mean_on_site_force_constant_N_per_m": {"Zr": 218, "Nb": 298, "C": 247}, "rms_displacement_along_one_axis_at_298_K_Å": {"Zr": 0.061, "Nb": 0.05, "C": 0.061}, "rms_displacement_along_one_axis_at_0_K_Å": {"Zr": 0.034, "Nb": 0.03, "C": 0.051}, "rms_displacement_by_axis_at_298_K_Å": {"Zr": {"a": 0.05, "b": 0.078, "c": 0.05}, "Nb": {"a": 0.049, "b": 0.048, "c": 0.054}, "C": {"a": 0.059, "b": 0.059, "c": 0.063}}}, "structure": {"cell": {"a": 3.249, "b": 4.37, "c": 9.975}, "sites": [["Zr", "2a", 0, 0, 0], ["Nb", "4i", 0, 0, 0.3136], ["C", "4j", 0.5, 0, 0.1678]], "relaxed_in": "r²SCAN", "starting_structure": "a calculated one from the Alexandria database"}, "ground_state": {"method": "r²SCAN", "program": "dft", "energy_above_hull_meV_per_atom": 19, "magnetic_order": "none"}, "notes_on_the_results": {"notes": ["The zone's boundary is listed only where a wave doubles the cell. The softest mode there has 81% of its kinetic energy on Zr and 17% on Nb. Zr moves furthest."]}, "run_times": {"this_property": ["r²SCAN single point (5 atoms, 1,536 k-points): 12 s on 4 vCPUs (AMD EPYC).", "r²SCAN single point, 54 runs: from 8 s (5 atoms, 1,536 k-points) to 2.1 min (20 atoms, 384 k-points) on 16 vCPUs, summing to 42 min.", "phonopy, phonon spectrum and thermal properties from given force constants (5 atoms): 2 s on 4 vCPUs (Intel Xeon).", "phonopy, phonon density of states from given force constants (5 atoms): 2 s on 4 vCPUs (Intel Xeon).", "phonopy, phonon dispersion from given force constants (5 atoms): 1 s on 4 vCPUs (Intel Xeon).", "Together these used 11 vCPU-hours."]}}